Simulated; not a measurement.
{"material": "amorphous SiO₂/largely crystalline HfO₂ with an oxide layer of 75% Y and 25% Ge", "family": "dipole layers between amorphous silica and largely crystalline hafnia", "design": {"dopant": "Y", "codopant": "Ge", "share": 25}, "added_cations_1e14_per_cm2": {"Ge": 1.81, "Y": 5.44}, "method": "Learned potentials made this structure. NEP89 quenched the two films, and PET-MAD relaxed them, and then, with every mass set to 25 u, melted the middle of the stack at 5000 K, held it at 3200 K for 4.5 ps, cooled it to 1400 K in 9 ps and then to 100 K, and relaxed it. r²SCAN at 500 eV (PAW, Γ point, dipole correction) then relaxed it for up to 12 steps, towards 0.12 eV/Å. Atoms tagged 0 stayed where the potentials put them, and those tagged 2 moved as one body. The undoped stacks' and crystalline oxides' values were calculated beforehand in the DFT code, with the same PAW files. A threshold shift is the vacuum step of a blank, which is the same stack with a layer of HfO₂, less this stack's.", "check_against_measurements": "This method missed its check: for six elements, differences between mean shifts were 0.32 V off, where 0.25 was allowed and predicting no change gives 0.44. That supports a large change's direction, and not its size. The other quantities are unchecked. No measured shift was compared for Ge. Measured with Y alone, in other stacks: −0.14 V for 0.1 nm of its oxide, and −0.22 V for 0.7 nm (Zheng et al., IEEE Transactions on Electron Devices, 2022).", "limits": "There is no silicon channel, gate metal or fixed charge, and the layer was put at the interface by hand. The potentials have no explicit long-range electrostatics. PET-MAD's energies favour large dipoles more than r²SCAN's do, so it probably exaggerates differences between layers. The slab's free faces can set its gap. The melt's height is fixed by an assumed volume for each oxide, which the added thickness mostly repeats.", "note": "This is one small glass. Its step scatters from glass to glass by 0.6 to 1.2 V, depending on the layer, so only the mean of many is a prediction. A state's shares are as the DFT code divides it among the atoms, and another division would give other shares.", "zero_of_the_shifts": "The blank only adds HfO₂ to HfO₂, which should shift nothing, yet its vacuum step lies 0.26 ± 0.05 V from that of the stack with no layer, for an unknown cause. So the zero of these shifts is unsure by about that much, and those from the blank were mostly more negative than the measured ones.", "threshold_shift_of_all_cells_V": {"mean": -0.322, "standard_error": 0.075, "cells": 128, "mean_from_the_stack_with_no_layer": -0.057}, "r2SCAN": {"vacuum_step_hafnia_less_silica_eV": -0.851, "slab_gap_eV": 4.104, "highest_filled_state_shares": {"O": 0.95, "Si": 0.0, "Hf": 0.05, "Y": 0.0, "Ge": 0.0}, "lowest_empty_state_shares": {"O": 0.55, "Si": 0.01, "Hf": 0.32, "Y": 0.03, "Ge": 0.09}, "threshold_shift_V": -0.699, "largest_force_left_eV_per_angstrom": 0.094, "dopants": {"Ge": {"effective_coordination_number": 3.95, "oxygen_bond_angstrom": 1.755, "share_of_its_oxygens_on_Si": 0.14, "share_of_its_oxygens_on_Hf": 0.43}, "Y": {"effective_coordination_number": 5.4, "oxygen_bond_angstrom": 2.268, "share_of_its_oxygens_on_Si": 0.39, "share_of_its_oxygens_on_Hf": 0.61}}, "Si_O_Si_bridges": 44, "oxygens_on_one_Si": 9, "O_O_bonds": 0}, "structure_from_the_learned_potentials": {"cell_angstrom": [10.5, 10.5, 29.0], "elements": "O O Si O O O O O O O Si O O O Si Si O O Si Si O O Si Si O O Si O Si Si O Si Si Si Si Si O Si Si O Si O Si O O O O O Si O O O O O O Si O O O O O O O Si O O Si O O O O O Hf O O Hf O O O O O Hf Hf Hf O Hf O O O O Hf O O O Hf O O Hf Hf O O O O O O O Hf O O O Hf Hf Hf O O O O O O O O Hf O O O Hf Hf Hf O Hf O Hf O O Hf O O O O Hf Hf Hf O O O Y Ge Y O O O Y O O O O Y Y O O O O Ge Y O", "tags": "010111010010110100001001011111000111000000000101000011110111110111111000211212212211112222212211112211211212211121122121221121121222211211221221111111111111111111111", "positions_angstrom": [[8.918, 8.432, 8.272], [3.531, 9.434, 9.798], [9.775, 1.052, 7.038], [7.68, 10.104, 10.035], [9.512, 8.493, 10.939], [5.638, 0.882, 11.223], [4.837, 8.443, 7.87], [0.157, 7.553, 13.149], [6.283, 1.078, 8.486], [0.777, 1.049, 6.451], [5.645, 0.939, 12.851], [5.702, 6.305, 5.442], [1.086, 9.848, 9.977], [4.941, 6.576, 9.867], [7.134, 6.383, 6.314], [2.21, 8.81, 10.52], [3.78, 4.45, 5.187], [2.109, 9.531, 5.326], [1.842, 8.138, 6.168], [5.511, 2.351, 7.84], [8.301, 8.452, 13.462], [2.535, 3.349, 7.14], [4.111, 5.93, 5.837], [8.005, 3.853, 10.333], [6.579, 3.515, 7.617], [9.759, 1.724, 13.97], [0.626, 0.911, 9.762], [2.03, 7.201, 10.352], [9.648, 8.662, 12.537], [8.354, 8.638, 9.801], [4.159, 5.885, 7.461], [8.142, 3.76, 7.34], [2.794, 3.078, 8.71], [0.338, 1.428, 12.758], [2.002, 5.568, 10.757], [10.286, 4.386, 12.374], [8.94, 2.442, 6.739], [2.239, 0.499, 6.024], [9.228, 8.556, 6.682], [8.087, 7.658, 5.912], [5.133, 6.892, 8.304], [8.111, 5.044, 6.314], [3.501, 2.99, 5.876], [4.367, 2.756, 8.909], [4.866, 2.257, 6.366], [0.016, 1.399, 11.157], [2.849, 6.98, 5.519], [6.845, 4.941, 10.639], [3.508, 9.333, 8.199], [3.264, 0.193, 7.305], [6.653, 6.576, 7.856], [2.259, 8.384, 7.736], [7.291, 7.526, 10.241], [0.46, 5.344, 11.237], [2.815, 5.453, 12.168], [2.828, 10.169, 13.317], [0.204, 7.961, 6.224], [2.427, 4.456, 9.618], [7.507, 2.324, 10.352], [5.827, 6.81, 12.352], [4.451, 10.371, 13.299], [0.864, 3.162, 12.705], [8.663, 4.085, 8.85], [6.783, 0.937, 10.041], [10.115, 10.168, 12.97], [8.978, 3.868, 11.61], [6.248, 6.444, 10.862], [1.863, 1.87, 9.288], [9.877, 4.978, 13.836], [9.102, 10.183, 6.429], [2.8, 1.732, 5.093], [9.939, 0.973, 8.658], [10.397, 8.002, 23.48], [5.128, 0.06, 20.249], [8.601, 10.464, 20.234], [6.896, 2.754, 23.482], [2.651, 8.262, 17.95], [1.649, 4.048, 23.854], [3.396, 1.279, 22.093], [5.374, 8.357, 18.758], [10.395, 9.254, 21.896], [3.396, 2.753, 23.48], [6.939, 9.046, 19.871], [10.246, 8.825, 19.782], [3.952, 0.016, 17.992], [0.018, 5.164, 19.251], [8.647, 1.609, 23.907], [3.396, 6.53, 22.094], [6.898, 6.529, 22.094], [8.645, 9.298, 23.854], [8.647, 5.417, 22.382], [10.152, 10.036, 18.205], [10.397, 6.532, 22.091], [1.645, 1.607, 23.905], [5.264, 1.514, 18.771], [8.691, 5.013, 20.134], [4.67, 7.927, 15.963], [8.614, 0.895, 18.266], [3.397, 8.003, 23.481], [5.146, 1.607, 23.906], [1.648, 9.891, 20.138], [7.32, 6.461, 15.392], [10.396, 1.28, 22.094], [0.482, 3.642, 18.017], [3.088, 5.109, 17.89], [5.147, 6.857, 23.906], [2.193, 2.982, 17.036], [6.896, 9.253, 21.898], [10.396, 4.004, 21.9], [8.77, 1.282, 16.335], [5.458, 9.466, 16.94], [8.625, 10.461, 14.678], [6.898, 8.002, 23.481], [1.731, 5.062, 20.279], [6.445, 5.03, 17.909], [5.142, 4.048, 23.855], [8.643, 4.049, 23.856], [3.929, 3.232, 15.764], [6.897, 1.28, 22.094], [3.433, 2.543, 18.616], [8.649, 6.857, 23.907], [5.146, 0.167, 22.381], [0.278, 7.078, 18.942], [6.912, 3.614, 15.47], [3.396, 4.003, 21.896], [3.58, 4.288, 19.733], [6.842, 4.241, 19.73], [1.645, 0.168, 22.379], [5.162, 5.437, 20.25], [5.146, 5.418, 22.382], [5.146, 9.297, 23.855], [8.645, 0.168, 22.381], [6.896, 4.002, 21.898], [2.461, 9.329, 14.622], [3.436, 9.282, 19.504], [1.644, 9.298, 23.852], [7.37, 2.428, 18.833], [8.425, 7.883, 19.754], [3.396, 9.252, 21.897], [10.396, 2.753, 23.482], [3.092, 6.671, 16.645], [1.646, 5.418, 22.382], [1.645, 6.857, 23.906], [9.081, 5.05, 16.663], [7.061, 0.59, 13.47], [9.908, 3.25, 15.557], [5.492, 2.563, 15.42], [2.228, 7.219, 13.615], [9.826, 9.124, 15.595], [5.127, 2.338, 13.628], [3.464, 5.858, 14.788], [9.628, 6.924, 15.102], [1.397, 1.308, 16.503], [1.949, 1.006, 13.095], [6.913, 9.474, 15.584], [6.935, 10.328, 18.235], [1.214, 9.626, 16.561], [6.218, 7.823, 14.186], [5.247, 2.977, 20.099], [1.45, 3.904, 15.391], [2.505, 9.036, 12.127], [1.335, 7.131, 15.777], [7.331, 5.069, 16.44], [2.926, 3.903, 13.845], [5.617, 1.278, 16.593]]}, "structure_after_r2SCAN": {"cell_angstrom": [10.5, 10.5, 29.0], "elements": "O O Si O O O O O O O Si O O O Si Si O O Si Si O O Si Si O O Si O Si Si O Si Si Si Si Si O Si Si O Si O Si O O O O O Si O O O O O O Si O O O O O O O Si O O Si O O O O O Hf O O Hf O O O O O Hf Hf Hf O Hf O O O O Hf O O O Hf O O Hf Hf O O O O O O O Hf O O O Hf Hf Hf O O O O O O O O Hf O O O Hf Hf Hf O Hf O Hf O O Hf O O O O Hf Hf Hf O O O Y Ge Y O O O Y O O O O Y Y O O O O Ge Y O", "tags": "010111010010110100001001011111000111000000000101000011110111110111111000211212212211112222212211112211211212211121122121221121121222211211221221111111111111111111111", "positions_angstrom": [[8.918, 8.432, 8.272], [3.563, 9.445, 9.788], [9.775, 1.052, 7.038], [7.737, 10.065, 10.013], [9.615, 8.43, 10.875], [5.692, 0.817, 11.158], [4.837, 8.443, 7.87], [0.399, 7.473, 13.044], [6.283, 1.078, 8.486], [0.777, 1.049, 6.451], [5.812, 0.818, 12.776], [5.702, 6.305, 5.442], [1.126, 9.835, 9.928], [4.961, 6.57, 9.861], [7.134, 6.383, 6.314], [2.245, 8.799, 10.488], [3.78, 4.45, 5.187], [2.109, 9.531, 5.326], [1.842, 8.138, 6.168], [5.511, 2.351, 7.84], [8.529, 8.303, 13.384], [2.535, 3.349, 7.14], [4.111, 5.93, 5.837], [8.028, 3.824, 10.335], [6.579, 3.515, 7.617], [9.896, 1.657, 13.892], [0.648, 0.89, 9.731], [2.069, 7.194, 10.305], [9.858, 8.567, 12.465], [8.399, 8.595, 9.809], [4.159, 5.885, 7.461], [8.142, 3.76, 7.34], [2.794, 3.078, 8.71], [0.466, 1.391, 12.687], [2.028, 5.563, 10.704], [10.374, 4.329, 12.308], [8.94, 2.442, 6.739], [2.239, 0.499, 6.024], [9.228, 8.556, 6.682], [8.087, 7.658, 5.912], [5.133, 6.892, 8.304], [8.111, 5.044, 6.314], [3.501, 2.99, 5.876], [4.367, 2.756, 8.909], [4.866, 2.257, 6.366], [0.031, 1.349, 11.122], [2.849, 6.98, 5.519], [6.838, 4.886, 10.63], [3.508, 9.333, 8.199], [3.264, 0.193, 7.305], [6.653, 6.576, 7.856], [2.259, 8.384, 7.736], [7.346, 7.477, 10.269], [0.492, 5.308, 11.158], [2.867, 5.4, 12.086], [2.955, 10.139, 13.248], [0.204, 7.961, 6.224], [2.442, 4.464, 9.559], [7.573, 2.282, 10.338], [5.809, 6.742, 12.325], [4.573, 10.322, 13.24], [0.969, 3.106, 12.57], [8.663, 4.085, 8.85], [6.847, 0.901, 10.006], [10.304, 10.081, 12.898], [9.012, 3.864, 11.598], [6.271, 6.4, 10.843], [1.878, 1.861, 9.278], [10.042, 4.899, 13.79], [9.102, 10.183, 6.429], [2.8, 1.732, 5.093], [9.939, 0.973, 8.658], [10.688, 7.795, 23.301], [5.416, -0.12, 20.084], [8.874, 10.279, 20.078], [7.188, 2.548, 23.303], [2.935, 8.086, 17.842], [1.941, 3.841, 23.675], [3.688, 1.072, 21.913], [5.65, 8.192, 18.582], [10.686, 9.047, 21.717], [3.688, 2.546, 23.301], [7.218, 8.881, 19.689], [10.521, 8.641, 19.616], [4.213, -0.14, 17.851], [0.285, 4.982, 19.076], [8.938, 1.402, 23.727], [3.688, 6.323, 21.915], [7.189, 6.322, 21.915], [8.936, 9.091, 23.675], [8.938, 5.21, 22.202], [10.417, 9.871, 18.07], [10.689, 6.325, 21.911], [1.937, 1.4, 23.725], [5.538, 1.353, 18.61], [8.973, 4.844, 19.969], [4.875, 7.822, 15.788], [8.89, 0.75, 18.155], [3.688, 7.796, 23.302], [5.438, 1.4, 23.727], [1.926, 9.733, 19.978], [7.552, 6.375, 15.294], [10.687, 1.074, 21.914], [0.703, 3.449, 17.827], [3.329, 4.937, 17.726], [5.438, 6.65, 23.727], [2.446, 2.796, 16.881], [7.187, 9.046, 21.718], [10.687, 3.797, 21.721], [8.999, 1.152, 16.234], [5.69, 9.324, 16.806], [8.833, 10.353, 14.594], [7.189, 7.795, 23.302], [1.999, 4.871, 20.1], [6.655, 4.887, 17.764], [5.434, 3.841, 23.676], [8.934, 3.842, 23.677], [4.153, 3.101, 15.61], [7.188, 1.073, 21.915], [3.694, 2.378, 18.458], [8.94, 6.65, 23.727], [5.438, -0.04, 22.202], [0.559, 6.9, 18.781], [7.158, 3.53, 15.337], [3.688, 3.796, 21.717], [3.853, 4.115, 19.562], [7.121, 4.078, 19.567], [1.937, -0.04, 22.2], [5.434, 5.264, 20.086], [5.438, 5.21, 22.203], [5.437, 9.09, 23.675], [8.936, -0.039, 22.202], [7.188, 3.795, 21.719], [2.625, 9.277, 14.541], [3.714, 9.113, 19.368], [1.936, 9.091, 23.673], [7.662, 2.289, 18.685], [8.698, 7.717, 19.553], [3.688, 9.045, 21.718], [10.688, 2.546, 23.303], [3.338, 6.518, 16.52], [1.937, 5.211, 22.203], [1.937, 6.65, 23.727], [9.311, 4.966, 16.598], [7.225, 0.358, 13.323], [10.112, 3.151, 15.51], [5.74, 2.477, 15.293], [2.482, 7.156, 13.54], [10.045, 9.02, 15.488], [5.402, 2.25, 13.518], [3.665, 5.712, 14.665], [9.858, 6.834, 15.012], [1.671, 1.123, 16.366], [2.091, 0.985, 13.005], [7.161, 9.355, 15.486], [7.202, 10.195, 18.081], [1.456, 9.457, 16.469], [6.455, 7.736, 14.084], [5.527, 2.815, 19.922], [1.665, 3.722, 15.244], [2.592, 9.019, 12.071], [1.584, 7.018, 15.665], [7.57, 4.976, 16.319], [3.114, 3.795, 13.7], [5.862, 1.179, 16.449]]}, "run_times": ["melt and quench of 2 cells with the learned potential PET-MAD, 64 runs (165 atoms): 2,286 to 6,324 s each on 4 vCPUs (AMD EPYC, Intel Xeon).", "r²SCAN relaxation, 128 runs (165 atoms): 93 to 1,275 s each on 16 vCPUs (AMD EPYC, Intel Xeon).", "HSE06 single point, 4 runs (165 atoms): 415 to 929 s each on 16 vCPUs (AMD EPYC, Intel Xeon)."]}